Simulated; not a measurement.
{"material": "amorphous B₀.₆Tm₀.₄O₁.₅ on 4H-SiC", "family": "amorphous insulators on GaN and silicon carbide", "design": {"channel": "4H-SiC", "host": "B", "guest": "Tm", "share": 0.4, "nitrogen": 0}, "what": "one periodic stack of amorphous B₀.₆Tm₀.₄O₁.₅ and 4H-SiC(0001), with two interfaces", "formula": "Tm17B25C120H24O75Si120", "method": "Quenched from the melt with the learned potential PET-MAD, and partly relaxed in r²SCAN (our DFT code) with the channel's inner planes held. The barriers use this stack's line-up, HSE06 edges for the channel, and dielectric-dependent PBE0 edges for the vibrating glass. The channel is two mirrored halves, whose backs are capped with hydrogen and face each other across a gap.", "check_against_measurements": {"summary": "Barriers for holes were compared with 18 photoemission values from three groups, mostly of simple oxides on GaN. A change of insulator within one group's values was 0.63 eV off, against 1.03 eV for predicting no change, but among the metal oxides alone it was hardly better than predicting no change. Barriers for electrons failed the same check (1.6 eV off, no better than no change), and oxynitrides, the interface's own dipole and the other properties are unchecked.", "properties": {"barrier for holes": {"bar": "missed, with an error in a change of 0.63 eV, where 0.5 was allowed and predicting no change gives 1.03", "least_change_taken_as_resolved": "0.65 eV"}}, "failed": {"barrier for electrons": "an error in a change of 1.63 eV, against a bar of 0.50 and 1.60 for predicting no change"}}, "known_limit": "Against 12 measured cases on GaN and SiC, ten of this method's conduction edges were within about 0.8 eV, as often high as low. MgO's was about 3 eV too low, and that of an oxide of Al and Ti 1.5 eV too high. So a change in the barrier for electrons between insulators was no better than predicting none. Where our DFT code holds a lanthanide's 4f shell in the core, it uses pslibrary's PAW files with an added f projector. That projector was set by agreement with VASP, so a repeat in VASP isn't wholly independent.", "caveats": ["The learned potential treated Tm as Lu. DFT has Tm with its 4f shell in the core, so the edges leave out any 4f levels.", "By our own rule, a cell is partly crystallised if its cations' strongest Bragg peak is over half a perfect crystal's. Glassy ones have 0.15 to 0.4 of it, and some lie between.", "The hybrid's gaps of these glasses can miss those of real films by about 2 eV either way. Silica's is 9.9 eV against a measured 8.9 (Afanas'ev and Stesmans, 2000), and MgO's barriers on GaN are 2.3 eV for holes and 0.1 for electrons, against a measured 1.2 and 2.8 (Supardan and colleagues, 2019)."], "quench_ps": 14.1, "partly_crystallised": false, "strongest_bragg_peak_of_the_cations": 0.217, "barriers_ev": {"electrons": 1.472, "holes": 3.02}, "r2scan_gap_at_one_k_point_ev": 3.11, "largest_force_left_ev_angstrom": 0.133, "structure_from_learned_potential": {"lattice_angstrom": [[9.228, 5.328, 0.0], [-9.228, 5.328, 0.0], [0.0, 0.0, 43.559]], "sites_fractional": [["Si", 0.9975, 0.498, 0.6297], ["Si", 0.1803, 0.8375, 0.6304], ["Si", 0.007, 0.0041, 0.6276], ["Si", 0.1688, 0.3325, 0.6287], ["Si", 0.3315, 0.6607, 0.631], ["Si", 0.3393, 0.1769, 0.6265], ["Si", 0.5054, 0.4979, 0.6299], ["Si", 0.6682, 0.8397, 0.6311], ["Si", 0.4985, 0.0023, 0.6287], ["Si", 0.6764, 0.3363, 0.6272], ["Si", 0.8405, 0.6719, 0.6313], ["Si", 0.8469, 0.1661, 0.6268], ["C", 0.1662, 0.6647, 0.6158], ["C", 0.3365, 0.0059, 0.6142], ["C", 0.17, 0.1693, 0.6128], ["C", 0.3378, 0.4981, 0.6155], ["C", 0.4975, 0.8328, 0.6158], ["C", 0.5101, 0.3369, 0.6132], ["C", 0.6706, 0.6703, 0.6173], ["C", 0.8375, 0.9977, 0.6134], ["C", 0.6735, 0.1649, 0.6154], ["C", 0.8379, 0.5054, 0.6144], ["C", 0.0088, 0.8363, 0.6164], ["C", 0.0048, 0.3376, 0.6139], ["Si", 0.1661, 0.666, 0.572], ["Si", 0.3333, 0.0005, 0.571], ["Si", 0.1669, 0.1672, 0.5704], ["Si", 0.3342, 0.4997, 0.5719], ["Si", 0.4992, 0.8328, 0.5721], ["Si", 0.5019, 0.3344, 0.5706], ["Si", 0.6673, 0.6674, 0.5725], ["Si", 0.8336, 0.9991, 0.5708], ["Si", 0.6676, 0.1657, 0.5713], ["Si", 0.8343, 0.5017, 0.5712], ["Si", 0.0016, 0.8336, 0.572], ["Si", 0.001, 0.3346, 0.5709], ["C", 0.1667, 0.5, 0.557], ["C", 0.3333, 0.8333, 0.557], ["C", 0.1667, 1.0, 0.557], ["C", 0.3333, 0.3333, 0.557], ["C", 0.5, 0.6667, 0.557], ["C", 0.5, 0.1667, 0.557], ["C", 0.6667, 0.5, 0.557], ["C", 0.8333, 0.8333, 0.557], ["C", 0.6667, 1.0, 0.557], ["C", 0.8333, 0.3333, 0.557], ["C", 0.0, 0.6667, 0.557], ["C", 0.0, 0.1667, 0.557], ["Si", 0.1667, 0.5, 0.5135], ["Si", 0.3333, 0.8333, 0.5135], ["Si", 0.1667, 1.0, 0.5135], ["Si", 0.3333, 0.3333, 0.5135], ["Si", 0.5, 0.6667, 0.5135], ["Si", 0.5, 0.1667, 0.5135], ["Si", 0.6667, 0.5, 0.5135], ["Si", 0.8333, 0.8333, 0.5135], ["Si", 0.6667, 1.0, 0.5135], ["Si", 0.8333, 0.3333, 0.5135], ["Si", 0.0, 0.6667, 0.5135], ["Si", 0.0, 0.1667, 0.5135], ["C", 0.1667, 0.6667, 0.499], ["C", 0.3333, 0.0, 0.499], ["C", 0.1667, 0.1667, 0.499], ["C", 0.3333, 0.5, 0.499], ["C", 0.5, 0.8333, 0.499], ["C", 0.5, 0.3333, 0.499], ["C", 0.6667, 0.6667, 0.499], ["C", 0.8333, 0.0, 0.499], ["C", 0.6667, 0.1667, 0.499], ["C", 0.8333, 0.5, 0.499], ["C", 0.0, 0.8333, 0.499], ["C", 0.0, 0.3333, 0.499], ["Si", 0.1667, 0.6667, 0.4557], ["Si", 0.3333, 0.0, 0.4557], ["Si", 0.1667, 0.1667, 0.4557], ["Si", 0.3333, 0.5, 0.4557], ["Si", 0.5, 0.8333, 0.4557], ["Si", 0.5, 0.3333, 0.4557], ["Si", 0.6667, 0.6667, 0.4557], ["Si", 0.8333, 0.0, 0.4557], ["Si", 0.6667, 0.1667, 0.4557], ["Si", 0.8333, 0.5, 0.4557], ["Si", 0.0, 0.8333, 0.4557], ["Si", 0.0, 0.3333, 0.4557], ["C", 1.0, 0.5, 0.4414], ["C", 0.1667, 0.8333, 0.4414], ["C", 0.0, 0.0, 0.4414], ["C", 0.1667, 0.3333, 0.4414], ["C", 0.3333, 0.6667, 0.4414], ["C", 0.3333, 0.1667, 0.4414], ["C", 0.5, 0.5, 0.4414], ["C", 0.6667, 0.8333, 0.4414], ["C", 0.5, 1.0, 0.4414], ["C", 0.6667, 0.3333, 0.4414], ["C", 0.8333, 0.6667, 0.4414], ["C", 0.8333, 0.1667, 0.4414], ["Si", 1.0, 0.5, 0.3979], ["Si", 0.1667, 0.8333, 0.3979], ["Si", 0.0, 0.0, 0.3979], ["Si", 0.1667, 0.3333, 0.3979], ["Si", 0.3333, 0.6667, 0.3979], ["Si", 0.3333, 0.1667, 0.3979], ["Si", 0.5, 0.5, 0.3979], ["Si", 0.6667, 0.8333, 0.3979], ["Si", 0.5, 1.0, 0.3979], ["Si", 0.6667, 0.3333, 0.3979], ["Si", 0.8333, 0.6667, 0.3979], ["Si", 0.8333, 0.1667, 0.3979], ["C", 0.1667, 0.6667, 0.3834], ["C", 0.3333, 0.0, 0.3834], ["C", 0.1667, 0.1667, 0.3834], ["C", 0.3333, 0.5, 0.3834], ["C", 0.5, 0.8333, 0.3834], ["C", 0.5, 0.3333, 0.3834], ["C", 0.6667, 0.6667, 0.3834], ["C", 0.8333, 0.0, 0.3834], ["C", 0.6667, 0.1667, 0.3834], ["C", 0.8333, 0.5, 0.3834], ["C", 0.0, 0.8333, 0.3834], ["C", 0.0, 0.3333, 0.3834], ["H", 0.1667, 0.6667, 0.3589], ["H", 0.3333, 0.0, 0.3589], ["H", 0.1667, 0.1667, 0.3589], ["H", 0.3333, 0.5, 0.3589], ["H", 0.5, 0.8333, 0.3589], ["H", 0.5, 0.3333, 0.3589], ["H", 0.6667, 0.6667, 0.3589], ["H", 0.8333, 0.0, 0.3589], ["H", 0.6667, 0.1667, 0.3589], ["H", 0.8333, 0.5, 0.3589], ["H", 0.0, 0.8333, 0.3589], ["H", 0.0, 0.3333, 0.3589], ["Si", 0.0002, 0.5016, 0.003], ["Si", 0.1692, 0.8355, 0.0013], ["Si", 0.9978, 0.002, 0.998], ["Si", 0.1664, 0.3315, 0.9985], ["Si", 0.3223, 0.6602, 0.001], ["Si", 0.3328, 0.1637, 0.9987], ["Si", 0.4959, 0.5008, 0.0011], ["Si", 0.6583, 0.8344, 0.0009], ["Si", 0.4965, 0.9977, 0.0033], ["Si", 0.6654, 0.3365, 0.998], ["Si", 0.8281, 0.6675, 0.0029], ["Si", 0.8288, 0.1699, 0.9943], ["C", 0.1642, 0.668, 0.0162], ["C", 0.3325, 0.001, 0.0154], ["C", 0.1658, 0.1652, 0.0136], ["C", 0.3292, 0.499, 0.0149], ["C", 0.4918, 0.8281, 0.0157], ["C", 0.4982, 0.3336, 0.0137], ["C", 0.6615, 0.6691, 0.0153], ["C", 0.8291, 0.0025, 0.0119], ["C", 0.6654, 0.1685, 0.013], ["C", 0.8314, 0.5002, 0.0149], ["C", 0.9997, 0.8352, 0.0142], ["C", 0.9968, 0.3306, 0.0129], ["Si", 0.1665, 0.6671, 0.0588], ["Si", 0.333, 0.0007, 0.0584], ["Si", 0.1666, 0.1665, 0.0571], ["Si", 0.3323, 0.4995, 0.058], ["Si", 0.4985, 0.8318, 0.0586], ["Si", 0.4995, 0.3328, 0.0573], ["Si", 0.6655, 0.6674, 0.0584], ["Si", 0.833, 0.0015, 0.0566], ["Si", 0.6676, 0.1678, 0.057], ["Si", 0.8327, 0.4995, 0.0581], ["Si", 0.0004, 0.8343, 0.0577], ["Si", 0.9988, 0.3314, 0.057], ["C", 0.1667, 0.5, 0.0721], ["C", 0.3333, 0.8333, 0.0721], ["C", 0.1667, 1.0, 0.0721], ["C", 0.3333, 0.3333, 0.0721], ["C", 0.5, 0.6667, 0.0721], ["C", 0.5, 0.1667, 0.0721], ["C", 0.6667, 0.5, 0.0721], ["C", 0.8333, 0.8333, 0.0721], ["C", 0.6667, 1.0, 0.0721], ["C", 0.8333, 0.3333, 0.0721], ["C", 0.0, 0.6667, 0.0721], ["C", 0.0, 0.1667, 0.0721], ["Si", 0.1667, 0.5, 0.1156], ["Si", 0.3333, 0.8333, 0.1156], ["Si", 0.1667, 1.0, 0.1156], ["Si", 0.3333, 0.3333, 0.1156], ["Si", 0.5, 0.6667, 0.1156], ["Si", 0.5, 0.1667, 0.1156], ["Si", 0.6667, 0.5, 0.1156], ["Si", 0.8333, 0.8333, 0.1156], ["Si", 0.6667, 1.0, 0.1156], ["Si", 0.8333, 0.3333, 0.1156], ["Si", 0.0, 0.6667, 0.1156], ["Si", 0.0, 0.1667, 0.1156], ["C", 0.1667, 0.6667, 0.1301], ["C", 0.3333, 0.0, 0.1301], ["C", 0.1667, 0.1667, 0.1301], ["C", 0.3333, 0.5, 0.1301], ["C", 0.5, 0.8333, 0.1301], ["C", 0.5, 0.3333, 0.1301], ["C", 0.6667, 0.6667, 0.1301], ["C", 0.8333, 0.0, 0.1301], ["C", 0.6667, 0.1667, 0.1301], ["C", 0.8333, 0.5, 0.1301], ["C", 0.0, 0.8333, 0.1301], ["C", 0.0, 0.3333, 0.1301], ["Si", 0.1667, 0.6667, 0.1734], ["Si", 0.3333, 0.0, 0.1734], ["Si", 0.1667, 0.1667, 0.1734], ["Si", 0.3333, 0.5, 0.1734], ["Si", 0.5, 0.8333, 0.1734], ["Si", 0.5, 0.3333, 0.1734], ["Si", 0.6667, 0.6667, 0.1734], ["Si", 0.8333, 0.0, 0.1734], ["Si", 0.6667, 0.1667, 0.1734], ["Si", 0.8333, 0.5, 0.1734], ["Si", 0.0, 0.8333, 0.1734], ["Si", 0.0, 0.3333, 0.1734], ["C", 1.0, 0.5, 0.1877], ["C", 0.1667, 0.8333, 0.1877], ["C", 0.0, 0.0, 0.1877], ["C", 0.1667, 0.3333, 0.1877], ["C", 0.3333, 0.6667, 0.1877], ["C", 0.3333, 0.1667, 0.1877], ["C", 0.5, 0.5, 0.1877], ["C", 0.6667, 0.8333, 0.1877], ["C", 0.5, 1.0, 0.1877], ["C", 0.6667, 0.3333, 0.1877], ["C", 0.8333, 0.6667, 0.1877], ["C", 0.8333, 0.1667, 0.1877], ["Si", 1.0, 0.5, 0.2312], ["Si", 0.1667, 0.8333, 0.2312], ["Si", 0.0, 0.0, 0.2312], ["Si", 0.1667, 0.3333, 0.2312], ["Si", 0.3333, 0.6667, 0.2312], ["Si", 0.3333, 0.1667, 0.2312], ["Si", 0.5, 0.5, 0.2312], ["Si", 0.6667, 0.8333, 0.2312], ["Si", 0.5, 1.0, 0.2312], ["Si", 0.6667, 0.3333, 0.2312], ["Si", 0.8333, 0.6667, 0.2312], ["Si", 0.8333, 0.1667, 0.2312], ["C", 0.1667, 0.6667, 0.2457], ["C", 0.3333, 0.0, 0.2457], ["C", 0.1667, 0.1667, 0.2457], ["C", 0.3333, 0.5, 0.2457], ["C", 0.5, 0.8333, 0.2457], ["C", 0.5, 0.3333, 0.2457], ["C", 0.6667, 0.6667, 0.2457], ["C", 0.8333, 0.0, 0.2457], ["C", 0.6667, 0.1667, 0.2457], ["C", 0.8333, 0.5, 0.2457], ["C", 0.0, 0.8333, 0.2457], ["C", 0.0, 0.3333, 0.2457], ["H", 0.1667, 0.6667, 0.2703], ["H", 0.3333, 0.0, 0.2703], ["H", 0.1667, 0.1667, 0.2703], ["H", 0.3333, 0.5, 0.2703], ["H", 0.5, 0.8333, 0.2703], ["H", 0.5, 0.3333, 0.2703], ["H", 0.6667, 0.6667, 0.2703], ["H", 0.8333, 0.0, 0.2703], ["H", 0.6667, 0.1667, 0.2703], ["H", 0.8333, 0.5, 0.2703], ["H", 0.0, 0.8333, 0.2703], ["H", 0.0, 0.3333, 0.2703], ["Tm", 0.9803, 0.6942, 0.8731], ["O", 0.4884, 0.0188, 0.6667], ["O", 0.2509, 0.1493, 0.7398], ["B", 0.38, 0.161, 0.7249], ["O", 0.1304, 0.8618, 0.9023], ["Tm", 0.7448, 0.0635, 0.9018], ["O", 0.3125, 0.0396, 0.7023], ["O", 0.7551, 0.2421, 0.8357], ["B", 0.8509, 0.8451, 0.7804], ["O", 0.4926, 0.151, 0.742], ["O", 0.3423, 0.1538, 0.961], ["O", 0.6277, 0.9572, 0.8619], ["B", 0.1554, 0.5832, 0.9483], ["O", 0.8185, 0.1784, 0.9565], ["B", 0.0217, 0.1723, 0.6774], ["O", 0.0225, 0.5169, 0.9648], ["B", 0.1289, 0.5154, 0.8885], ["O", 0.5326, 0.9116, 0.9198], ["B", 0.6695, 0.1422, 0.8138], ["O", 0.0189, 0.0327, 0.6652], ["Tm", 0.6885, 0.3695, 0.7409], ["O", 0.0374, 0.3581, 0.8949], ["O", 0.1392, 0.0604, 0.8616], ["O", 0.504, 0.4694, 0.6673], ["O", 0.223, 0.8461, 0.6673], ["O", 0.2882, 0.6452, 0.9626], ["O", 0.2801, 0.5651, 0.8805], ["B", 0.253, 0.3692, 0.8374], ["O", 0.1252, 0.5865, 0.918], ["O", 0.7011, 0.339, 0.6645], ["O", 0.7724, 0.4574, 0.8566], ["O", 0.7302, 0.2545, 0.8919], ["O", 0.7411, 0.1189, 0.7893], ["Tm", 0.8436, 0.4046, 0.9288], ["B", 0.8259, 0.3732, 0.6814], ["B", 0.2106, 0.7618, 0.7969], ["O", 0.5537, 0.7816, 0.7647], ["O", 0.5661, 0.5734, 0.8103], ["O", 0.8137, 0.6699, 0.966], ["B", 0.9956, 0.0185, 0.8662], ["O", 0.4647, 0.3105, 0.7099], ["Tm", 0.1958, 0.6578, 0.7031], ["O", 0.1416, 0.6181, 0.8015], ["O", 0.4141, 0.7553, 0.8426], ["O", 0.9311, 0.6796, 0.8214], ["B", 0.6795, 0.8687, 0.7502], ["B", 0.074, 0.2679, 0.8786], ["O", 0.0224, 0.1559, 0.7093], ["B", 0.872, 0.2455, 0.7777], ["Tm", 0.17, 0.3039, 0.7433], ["Tm", 0.9318, 0.4691, 0.8214], ["O", 0.9017, 0.8754, 0.8611], ["O", 0.3115, 0.5167, 0.8284], ["B", 0.3307, 0.6151, 0.852], ["B", 0.5125, 0.4676, 0.7844], ["O", 0.34, 0.3102, 0.8379], ["O", 0.0229, 0.7548, 0.7114], ["B", 0.3552, 0.945, 0.6881], ["Tm", 0.0013, 0.8208, 0.9411], ["O", 0.6235, 0.8345, 0.9624], ["B", 0.76, 0.8089, 0.8729], ["Tm", 0.3433, 0.97, 0.9219], ["O", 0.514, 0.4686, 0.9021], ["Tm", 0.0915, 0.9828, 0.7098], ["Tm", 0.6576, 0.6338, 0.9306], ["B", 0.483, 0.8863, 0.8599], ["O", 0.5222, 0.0688, 0.8109], ["O", 0.2196, 0.5283, 0.7378], ["Tm", 0.3398, 0.6164, 0.7787], ["O", 0.5488, 0.2464, 0.8571], ["O", 0.1832, 0.8397, 0.9635], ["O", 0.7392, 0.83, 0.902], ["O", 0.142, 0.3035, 0.6657], ["O", 0.1848, 0.3381, 0.9619], ["O", 0.3355, 0.148, 0.897], ["B", 0.8878, 0.662, 0.6989], ["O", 0.1749, 0.8603, 0.8118], ["O", 0.8602, 0.6852, 0.6683], ["O", 0.3845, 0.4401, 0.7722], ["O", 0.9972, 0.9957, 0.9609], ["O", 0.6612, 0.7011, 0.8536], ["O", 0.3936, 0.936, 0.8711], ["O", 0.6712, 0.8711, 0.6672], ["O", 0.8528, 0.3645, 0.7757], ["O", 0.3494, 0.2139, 0.6629], ["O", 0.6812, 0.3547, 0.961], ["O", 0.785, 0.5531, 0.7149], ["Tm", 0.3429, 0.3269, 0.9349], ["O", 0.9884, 0.8668, 0.7838], ["B", 0.4419, 0.3332, 0.6802], ["B", 0.6989, 0.2974, 0.8621], ["O", 0.88, 0.1644, 0.6644], ["O", 0.3169, 0.8156, 0.7762], ["O", 0.4882, 0.9703, 0.9658], ["O", 0.307, 0.6349, 0.6671], ["O", 0.9659, 0.4746, 0.6687], ["B", 0.2268, 0.1581, 0.8847], ["B", 0.6682, 0.7029, 0.8212], ["B", 0.5493, 0.9006, 0.9499], ["O", 0.8075, 0.8611, 0.7523], ["O", 0.4956, 0.5067, 0.9637], ["O", 0.7674, 0.82, 0.8062], ["O", 0.8034, 0.2966, 0.7074], ["O", 0.6903, 0.9848, 0.735], ["O", 0.9513, 0.108, 0.878], ["B", 0.024, 0.7999, 0.8062], ["O", 0.9939, 0.2431, 0.7734], ["O", 0.8474, 0.6138, 0.9121], ["Tm", 0.5122, 0.9841, 0.7613], ["O", 0.3845, 0.8667, 0.7109], ["Tm", 0.5569, 0.4478, 0.8566], ["Tm", 0.3613, 0.0731, 0.8414], ["Tm", 0.6837, 0.0482, 0.691], ["O", 0.1129, 0.3054, 0.8468], ["O", 0.1912, 0.256, 0.8952], ["O", 0.0615, 0.557, 0.8646], ["O", 0.5981, 0.4144, 0.7794]]}, "structure_after_r2scan": {"lattice_angstrom": [[9.228, 5.328, 0.0], [-9.228, 5.328, 0.0], [0.0, 0.0, 43.559]], "sites_fractional": [["Si", 0.9969, 0.4967, 0.6296], ["Si", 0.179, 0.8362, 0.6301], ["Si", 0.0058, 0.0025, 0.6267], ["Si", 0.1678, 0.3309, 0.6289], ["Si", 0.3312, 0.6598, 0.631], ["Si", 0.3382, 0.1758, 0.6265], ["Si", 0.5048, 0.497, 0.6301], ["Si", 0.6682, 0.8379, 0.6307], ["Si", 0.4981, 0.0003, 0.6286], ["Si", 0.6753, 0.3348, 0.6273], ["Si", 0.8401, 0.6707, 0.6313], ["Si", 0.8456, 0.1648, 0.6266], ["C", 0.1659, 0.6638, 0.6158], ["C", 0.3363, 0.0051, 0.6143], ["C", 0.1696, 0.1684, 0.6126], ["C", 0.3372, 0.497, 0.6158], ["C", 0.4973, 0.8314, 0.6157], ["C", 0.5094, 0.3358, 0.6134], ["C", 0.6703, 0.6688, 0.6174], ["C", 0.8367, 0.9967, 0.613], ["C", 0.6724, 0.1638, 0.6154], ["C", 0.8372, 0.5042, 0.6145], ["C", 0.0078, 0.8347, 0.6162], ["C", 0.0044, 0.3367, 0.6139], ["Si", 0.1658, 0.6657, 0.572], ["Si", 0.3333, 0.0005, 0.5711], ["Si", 0.167, 0.1672, 0.5704], ["Si", 0.334, 0.4993, 0.572], ["Si", 0.4991, 0.8325, 0.5721], ["Si", 0.502, 0.3342, 0.5708], ["Si", 0.6672, 0.667, 0.5725], ["Si", 0.8334, 0.9989, 0.5706], ["Si", 0.6674, 0.1654, 0.5713], ["Si", 0.8342, 0.5015, 0.5713], ["Si", 0.0015, 0.8332, 0.5719], ["Si", 0.0011, 0.3345, 0.5709], ["C", 0.1667, 0.5, 0.557], ["C", 0.3333, 0.8333, 0.557], ["C", 0.1667, 1.0, 0.557], ["C", 0.3333, 0.3333, 0.557], ["C", 0.5, 0.6667, 0.557], ["C", 0.5, 0.1667, 0.557], ["C", 0.6667, 0.5, 0.557], ["C", 0.8333, 0.8333, 0.557], ["C", 0.6667, 1.0, 0.557], ["C", 0.8333, 0.3333, 0.557], ["C", 0.0, 0.6667, 0.557], ["C", 0.0, 0.1667, 0.557], ["Si", 0.1667, 0.5, 0.5135], ["Si", 0.3333, 0.8333, 0.5135], ["Si", 0.1667, 1.0, 0.5135], ["Si", 0.3333, 0.3333, 0.5135], ["Si", 0.5, 0.6667, 0.5135], ["Si", 0.5, 0.1667, 0.5135], ["Si", 0.6667, 0.5, 0.5135], ["Si", 0.8333, 0.8333, 0.5135], ["Si", 0.6667, 1.0, 0.5135], ["Si", 0.8333, 0.3333, 0.5135], ["Si", 0.0, 0.6667, 0.5135], ["Si", 0.0, 0.1667, 0.5135], ["C", 0.1667, 0.6667, 0.499], ["C", 0.3333, 0.0, 0.499], ["C", 0.1667, 0.1667, 0.499], ["C", 0.3333, 0.5, 0.499], ["C", 0.5, 0.8333, 0.499], ["C", 0.5, 0.3333, 0.499], ["C", 0.6667, 0.6667, 0.499], ["C", 0.8333, 0.0, 0.499], ["C", 0.6667, 0.1667, 0.499], ["C", 0.8333, 0.5, 0.499], ["C", 0.0, 0.8333, 0.499], ["C", 0.0, 0.3333, 0.499], ["Si", 0.1667, 0.6667, 0.4557], ["Si", 0.3333, 0.0, 0.4557], ["Si", 0.1667, 0.1667, 0.4557], ["Si", 0.3333, 0.5, 0.4557], ["Si", 0.5, 0.8333, 0.4557], ["Si", 0.5, 0.3333, 0.4557], ["Si", 0.6667, 0.6667, 0.4557], ["Si", 0.8333, 0.0, 0.4557], ["Si", 0.6667, 0.1667, 0.4557], ["Si", 0.8333, 0.5, 0.4557], ["Si", 0.0, 0.8333, 0.4557], ["Si", 0.0, 0.3333, 0.4557], ["C", 1.0, 0.5, 0.4414], ["C", 0.1667, 0.8333, 0.4414], ["C", 0.0, 0.0, 0.4414], ["C", 0.1667, 0.3333, 0.4414], ["C", 0.3333, 0.6667, 0.4414], ["C", 0.3333, 0.1667, 0.4414], ["C", 0.5, 0.5, 0.4414], ["C", 0.6667, 0.8333, 0.4414], ["C", 0.5, 1.0, 0.4414], ["C", 0.6667, 0.3333, 0.4414], ["C", 0.8333, 0.6667, 0.4414], ["C", 0.8333, 0.1667, 0.4414], ["Si", 1.0, 0.5, 0.3979], ["Si", 0.1667, 0.8333, 0.3979], ["Si", 0.0, 0.0, 0.3979], ["Si", 0.1667, 0.3333, 0.3979], ["Si", 0.3333, 0.6667, 0.3979], ["Si", 0.3333, 0.1667, 0.3979], ["Si", 0.5, 0.5, 0.3979], ["Si", 0.6667, 0.8333, 0.3979], ["Si", 0.5, 1.0, 0.3979], ["Si", 0.6667, 0.3333, 0.3979], ["Si", 0.8333, 0.6667, 0.3979], ["Si", 0.8333, 0.1667, 0.3979], ["C", 0.1667, 0.6667, 0.3834], ["C", 0.3333, 0.0, 0.3834], ["C", 0.1667, 0.1667, 0.3834], ["C", 0.3333, 0.5, 0.3834], ["C", 0.5, 0.8333, 0.3834], ["C", 0.5, 0.3333, 0.3834], ["C", 0.6667, 0.6667, 0.3834], ["C", 0.8333, 0.0, 0.3834], ["C", 0.6667, 0.1667, 0.3834], ["C", 0.8333, 0.5, 0.3834], ["C", 0.0, 0.8333, 0.3834], ["C", 0.0, 0.3333, 0.3834], ["H", 0.1667, 0.6667, 0.3589], ["H", 0.3333, 0.0, 0.3589], ["H", 0.1667, 0.1667, 0.3589], ["H", 0.3333, 0.5, 0.3589], ["H", 0.5, 0.8333, 0.3589], ["H", 0.5, 0.3333, 0.3589], ["H", 0.6667, 0.6667, 0.3589], ["H", 0.8333, 0.0, 0.3589], ["H", 0.6667, 0.1667, 0.3589], ["H", 0.8333, 0.5, 0.3589], ["H", 0.0, 0.8333, 0.3589], ["H", 0.0, 0.3333, 0.3589], ["Si", 0.9991, 0.5012, 0.0031], ["Si", 0.1666, 0.8344, 0.0009], ["Si", 0.9975, 0.0018, 0.9981], ["Si", 0.1636, 0.3314, 0.9988], ["Si", 0.3212, 0.6596, 0.0008], ["Si", 0.3317, 0.1632, 0.9991], ["Si", 0.4932, 0.4978, 0.001], ["Si", 0.6582, 0.8337, 0.0011], ["Si", 0.4953, 0.9971, 0.0029], ["Si", 0.6644, 0.3367, 0.998], ["Si", 0.8278, 0.6674, 0.003], ["Si", 0.8282, 0.1691, 0.9956], ["C", 0.1633, 0.6679, 0.016], ["C", 0.3311, 0.9994, 0.0152], ["C", 0.1648, 0.1655, 0.0136], ["C", 0.328, 0.4986, 0.0148], ["C", 0.491, 0.8279, 0.0155], ["C", 0.4976, 0.3326, 0.0139], ["C", 0.6598, 0.6672, 0.015], ["C", 0.829, 0.0016, 0.0122], ["C", 0.6636, 0.1677, 0.013], ["C", 0.8308, 0.4999, 0.0148], ["C", 0.9988, 0.835, 0.0144], ["C", 0.9956, 0.3307, 0.0135], ["Si", 0.1664, 0.6672, 0.0586], ["Si", 0.3327, 0.0002, 0.0582], ["Si", 0.1664, 0.1665, 0.0571], ["Si", 0.3323, 0.4996, 0.0578], ["Si", 0.498, 0.8314, 0.0584], ["Si", 0.4995, 0.3327, 0.0573], ["Si", 0.665, 0.667, 0.0582], ["Si", 0.833, 0.0011, 0.0567], ["Si", 0.6668, 0.1676, 0.057], ["Si", 0.8326, 0.4994, 0.0581], ["Si", 0.0004, 0.8342, 0.0577], ["Si", 0.9988, 0.3316, 0.0572], ["C", 0.1667, 0.5, 0.0721], ["C", 0.3333, 0.8333, 0.0721], ["C", 0.1667, 1.0, 0.0721], ["C", 0.3333, 0.3333, 0.0721], ["C", 0.5, 0.6667, 0.0721], ["C", 0.5, 0.1667, 0.0721], ["C", 0.6667, 0.5, 0.0721], ["C", 0.8333, 0.8333, 0.0721], ["C", 0.6667, 1.0, 0.0721], ["C", 0.8333, 0.3333, 0.0721], ["C", 0.0, 0.6667, 0.0721], ["C", 0.0, 0.1667, 0.0721], ["Si", 0.1667, 0.5, 0.1156], ["Si", 0.3333, 0.8333, 0.1156], ["Si", 0.1667, 1.0, 0.1156], ["Si", 0.3333, 0.3333, 0.1156], ["Si", 0.5, 0.6667, 0.1156], ["Si", 0.5, 0.1667, 0.1156], ["Si", 0.6667, 0.5, 0.1156], ["Si", 0.8333, 0.8333, 0.1156], ["Si", 0.6667, 1.0, 0.1156], ["Si", 0.8333, 0.3333, 0.1156], ["Si", 0.0, 0.6667, 0.1156], ["Si", 0.0, 0.1667, 0.1156], ["C", 0.1667, 0.6667, 0.1301], ["C", 0.3333, 0.0, 0.1301], ["C", 0.1667, 0.1667, 0.1301], ["C", 0.3333, 0.5, 0.1301], ["C", 0.5, 0.8333, 0.1301], ["C", 0.5, 0.3333, 0.1301], ["C", 0.6667, 0.6667, 0.1301], ["C", 0.8333, 0.0, 0.1301], ["C", 0.6667, 0.1667, 0.1301], ["C", 0.8333, 0.5, 0.1301], ["C", 0.0, 0.8333, 0.1301], ["C", 0.0, 0.3333, 0.1301], ["Si", 0.1667, 0.6667, 0.1734], ["Si", 0.3333, 0.0, 0.1734], ["Si", 0.1667, 0.1667, 0.1734], ["Si", 0.3333, 0.5, 0.1734], ["Si", 0.5, 0.8333, 0.1734], ["Si", 0.5, 0.3333, 0.1734], ["Si", 0.6667, 0.6667, 0.1734], ["Si", 0.8333, 0.0, 0.1734], ["Si", 0.6667, 0.1667, 0.1734], ["Si", 0.8333, 0.5, 0.1734], ["Si", 0.0, 0.8333, 0.1734], ["Si", 0.0, 0.3333, 0.1734], ["C", 1.0, 0.5, 0.1877], ["C", 0.1667, 0.8333, 0.1877], ["C", 0.0, 0.0, 0.1877], ["C", 0.1667, 0.3333, 0.1877], ["C", 0.3333, 0.6667, 0.1877], ["C", 0.3333, 0.1667, 0.1877], ["C", 0.5, 0.5, 0.1877], ["C", 0.6667, 0.8333, 0.1877], ["C", 0.5, 1.0, 0.1877], ["C", 0.6667, 0.3333, 0.1877], ["C", 0.8333, 0.6667, 0.1877], ["C", 0.8333, 0.1667, 0.1877], ["Si", 1.0, 0.5, 0.2312], ["Si", 0.1667, 0.8333, 0.2312], ["Si", 0.0, 0.0, 0.2312], ["Si", 0.1667, 0.3333, 0.2312], ["Si", 0.3333, 0.6667, 0.2312], ["Si", 0.3333, 0.1667, 0.2312], ["Si", 0.5, 0.5, 0.2312], ["Si", 0.6667, 0.8333, 0.2312], ["Si", 0.5, 1.0, 0.2312], ["Si", 0.6667, 0.3333, 0.2312], ["Si", 0.8333, 0.6667, 0.2312], ["Si", 0.8333, 0.1667, 0.2312], ["C", 0.1667, 0.6667, 0.2457], ["C", 0.3333, 0.0, 0.2457], ["C", 0.1667, 0.1667, 0.2457], ["C", 0.3333, 0.5, 0.2457], ["C", 0.5, 0.8333, 0.2457], ["C", 0.5, 0.3333, 0.2457], ["C", 0.6667, 0.6667, 0.2457], ["C", 0.8333, 0.0, 0.2457], ["C", 0.6667, 0.1667, 0.2457], ["C", 0.8333, 0.5, 0.2457], ["C", 0.0, 0.8333, 0.2457], ["C", 0.0, 0.3333, 0.2457], ["H", 0.1667, 0.6667, 0.2703], ["H", 0.3333, 0.0, 0.2703], ["H", 0.1667, 0.1667, 0.2703], ["H", 0.3333, 0.5, 0.2703], ["H", 0.5, 0.8333, 0.2703], ["H", 0.5, 0.3333, 0.2703], ["H", 0.6667, 0.6667, 0.2703], ["H", 0.8333, 0.0, 0.2703], ["H", 0.6667, 0.1667, 0.2703], ["H", 0.8333, 0.5, 0.2703], ["H", 0.0, 0.8333, 0.2703], ["H", 0.0, 0.3333, 0.2703], ["Tm", 0.9745, 0.6601, 0.8742], ["O", 0.4883, 0.0119, 0.6669], ["O", 0.2457, 0.1412, 0.7384], ["B", 0.3774, 0.1554, 0.7244], ["O", 0.1222, 0.8335, 0.9018], ["Tm", 0.729, 0.0279, 0.9003], ["O", 0.3151, 0.0385, 0.7012], ["O", 0.7433, 0.2098, 0.835], ["B", 0.8313, 0.8222, 0.7833], ["O", 0.4854, 0.1427, 0.7425], ["O", 0.3383, 0.1531, 0.9616], ["O", 0.6121, 0.917, 0.8617], ["B", 0.1513, 0.569, 0.9482], ["O", 0.8198, 0.1818, 0.9578], ["B", 0.0175, 0.1674, 0.6769], ["O", 0.0198, 0.5126, 0.9648], ["B", 0.1206, 0.4818, 0.8884], ["O", 0.5194, 0.8879, 0.92], ["B", 0.6567, 0.1144, 0.8125], ["O", 0.0166, 0.0295, 0.6643], ["Tm", 0.6815, 0.3603, 0.7404], ["O", 0.0269, 0.3242, 0.8952], ["O", 0.1258, 0.0271, 0.8609], ["O", 0.5037, 0.4683, 0.6676], ["O", 0.2197, 0.8444, 0.6673], ["O", 0.2853, 0.643, 0.9622], ["O", 0.2719, 0.5294, 0.8802], ["B", 0.2351, 0.3314, 0.8368], ["O", 0.1193, 0.556, 0.9176], ["O", 0.7004, 0.3363, 0.6647], ["O", 0.7621, 0.425, 0.857], ["O", 0.7202, 0.2211, 0.8916], ["O", 0.7281, 0.0992, 0.7869], ["Tm", 0.8425, 0.3709, 0.93], ["B", 0.8248, 0.3694, 0.6813], ["B", 0.1937, 0.7398, 0.7966], ["O", 0.5387, 0.7675, 0.7664], ["O", 0.5464, 0.551, 0.8116], ["O", 0.8158, 0.6717, 0.9662], ["B", 0.9826, 0.9827, 0.8663], ["O", 0.4644, 0.3064, 0.7099], ["Tm", 0.1892, 0.6495, 0.7032], ["O", 0.1281, 0.5965, 0.8014], ["O", 0.3991, 0.7166, 0.8413], ["O", 0.9166, 0.6496, 0.8227], ["B", 0.665, 0.8497, 0.7515], ["B", 0.0597, 0.2314, 0.8787], ["O", 0.0144, 0.1456, 0.7088], ["B", 0.8595, 0.2274, 0.7766], ["Tm", 0.1622, 0.2931, 0.7426], ["Tm", 0.9195, 0.4408, 0.8213], ["O", 0.8899, 0.839, 0.8623], ["O", 0.2864, 0.4776, 0.8274], ["B", 0.3141, 0.577, 0.8512], ["B", 0.5013, 0.4526, 0.7846], ["O", 0.3258, 0.2767, 0.8372], ["O", 0.0224, 0.746, 0.7115], ["B", 0.3541, 0.9407, 0.6876], ["Tm", 0.9923, 0.8183, 0.9396], ["O", 0.6255, 0.8363, 0.9629], ["B", 0.7502, 0.7718, 0.875], ["Tm", 0.3335, 0.9418, 0.9212], ["O", 0.4992, 0.4306, 0.9016], ["Tm", 0.0919, 0.9753, 0.7069], ["Tm", 0.6549, 0.585, 0.9307], ["B", 0.4673, 0.8479, 0.8588], ["O", 0.5091, 0.0384, 0.8102], ["O", 0.2134, 0.5173, 0.7378], ["Tm", 0.3272, 0.5988, 0.7797], ["O", 0.5384, 0.2133, 0.857], ["O", 0.1743, 0.8365, 0.9628], ["O", 0.7344, 0.7918, 0.9045], ["O", 0.1395, 0.2999, 0.6659], ["O", 0.1741, 0.3381, 0.9619], ["O", 0.3244, 0.1141, 0.8955], ["B", 0.8864, 0.656, 0.6988], ["O", 0.158, 0.8351, 0.8128], ["O", 0.8621, 0.6848, 0.6684], ["O", 0.3742, 0.4236, 0.7717], ["O", 0.9988, 0.9962, 0.961], ["O", 0.6477, 0.6675, 0.8558], ["O", 0.3783, 0.8974, 0.8697], ["O", 0.6726, 0.8679, 0.6669], ["O", 0.8392, 0.3459, 0.775], ["O", 0.3461, 0.2138, 0.6629], ["O", 0.6817, 0.3583, 0.9607], ["O", 0.7836, 0.5475, 0.7148], ["Tm", 0.3238, 0.311, 0.9351], ["O", 0.9681, 0.8426, 0.787], ["B", 0.4412, 0.3319, 0.6803], ["B", 0.6885, 0.2652, 0.8621], ["O", 0.8783, 0.1617, 0.6641], ["O", 0.2969, 0.7963, 0.7753], ["O", 0.4861, 0.9673, 0.965], ["O", 0.3064, 0.6349, 0.6672], ["O", 0.965, 0.4724, 0.6689], ["B", 0.2148, 0.1244, 0.8841], ["B", 0.6499, 0.6773, 0.8234], ["B", 0.5434, 0.8905, 0.9504], ["O", 0.7897, 0.8386, 0.7551], ["O", 0.4856, 0.4928, 0.9635], ["O", 0.7475, 0.7972, 0.809], ["O", 0.8017, 0.2915, 0.7073], ["O", 0.6766, 0.9607, 0.7342], ["O", 0.9371, 0.0711, 0.8783], ["B", 0.006, 0.7732, 0.8082], ["O", 0.9854, 0.2308, 0.7736], ["O", 0.8455, 0.5826, 0.913], ["Tm", 0.4942, 0.9635, 0.7593], ["O", 0.3783, 0.8614, 0.7113], ["Tm", 0.5445, 0.4142, 0.8563], ["Tm", 0.3486, 0.0424, 0.8413], ["Tm", 0.6849, 0.0419, 0.6912], ["O", 0.096, 0.2657, 0.8468], ["O", 0.1761, 0.2192, 0.8952], ["O", 0.0548, 0.5217, 0.864], ["O", 0.5929, 0.4064, 0.7794]]}, "definitions": "The barrier for holes is the channel's valence edge less the insulator's, and that for electrons is the insulator's conduction edge less the channel's. By our own rule, the glass's valence edge passes over one filled level for every 20 anions, which in oxides usually puts it 0.2 to 0.7 eV under the highest, and with nitrogen can put it further. Its conduction edge passes over up to as many empty levels that are spread over fewer than ten atoms.", "run_times": ["r²SCAN and HSE06 on the channel's crystal in our DFT code (8 atoms): 8 s on 16 vCPUs (Intel Xeon).", "melt, quench and vibrations of the glass with PET-MAD, 6 runs (120 atoms): 2,386 to 2,698 s each on 4 vCPUs (AMD EPYC).", "r²SCAN relaxation of the glass in our DFT code, 6 runs (120 atoms): 343 to 476 s each on 16 vCPUs (AMD EPYC, Intel Xeon).", "levels of the glass in our DFT code, once with HSE06 and twice with dielectric-dependent PBE0, 6 runs (120 atoms): 217 to 1,059 s each on 16 vCPUs (AMD EPYC, Intel Xeon).", "melt and quench of the insulator on the channel with PET-MAD, 10 runs (285 atoms): 696 to 2,071 s each on 16 vCPUs (AMD EPYC, Intel Xeon).", "r²SCAN relaxation of the stack in our DFT code, 10 runs (381 atoms): 210 to 502 s each on 16 vCPUs (AMD EPYC, Intel Xeon)."]}